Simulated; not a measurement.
{"formula": "AcAlSeO6", "space_group": "P312", "property": "effective masses", "method": {"name": "r²SCAN without spin–orbit coupling or phonons, as the bare bands' conductivity masses, averaged over each edge's carriers at 300 K", "program": "The DFT code and BoltzTraP2 26.3.1"}, "notes": ["A carrier's mass is the harmonic mean over directions.", "The distance to the next band is the least at one k-point, among the states within 0.1 eV of the edge.", "Spin–orbit coupling on its heavy atoms can change the masses markedly.", "Coordinates of k are in the reciprocal axes of the conventional cell.", "The remaining notes are on the crystal's structure and ground state.", "The gap in r²SCAN is typically 20 to 30% too narrow, by our tests."], "caution": "Some of these results are doubtful; see the notes after them.", "structure": {"cell": {"a": 4.936, "c": 5.391}, "sites": [["Al", "1a", 0, 0, 0], ["Ac", "1d", "1/3", "2/3", 0.5], ["Se", "1e", "2/3", "1/3", 0], ["O", "6l", 0.3474, 0.0587, 0.1923]], "relaxed_in": "r²SCAN", "starting_structure": "a calculated one from the Alexandria database"}, "values": {"electron_mass_mₑ": 0.63, "electron_masses_by_direction_mₑ": {"in the ab plane": 0.64, "along c": 0.6}, "electron_density_of_states_mass_mₑ": 0.6, "effective_density_of_conduction_states_at_300_K_per_cm3": 1.2e+19, "conduction_bottom_at": "Γ", "distance_to_the_next_conduction_band_eV": 3.62, "hole_mass_mₑ": 3.0, "hole_masses_by_direction_mₑ": {"in the ab plane": 3.0, "along c": 3.0}, "hole_density_of_states_mass_mₑ": 10, "effective_density_of_valence_states_at_300_K_per_cm3": 8.5e+20, "valence_top_at": "near k = (0.15, 0.14, 0.07)", "distance_to_the_next_valence_band_eV": 0.15}, "ground_state": {"method": "r²SCAN", "program": "dft", "energy_above_hull_meV_per_atom": 48, "magnetic_order": "none"}, "notes_on_the_results": {"notes": ["The valence band comes within 0.02 eV of its top at a point near k = (0.22, 0.05, 0.03) too."], "on_the_method": {"known_error": "We have no test on bands as narrow as its holes', whose masses depend strongly on the functional, and whose real carriers often hop as small polarons, while in our tests the electrons' masses of 12 semiconductors were 8% off HSE06's."}}, "run_times": {"this_property": ["r²SCAN single point with band energies, 3 runs (9 atoms, 96 k-points): from 14 s (bands at 1 k-point) to 22 s (bands at 34 k-points) on 4 vCPUs (Intel Xeon), summing to 51 s.", "r²SCAN single point with band energies, 3 runs (9 atoms, 96 k-points): from 13 s to 15 s (both of those: bands at 320 k-points) on 16 vCPUs (Intel Xeon), summing to 42 s.", "BoltzTraP2, band interpolation and Boltzmann transport (9 atoms, 4 bands, 365 irreducible k-points): 7 s on 4 vCPUs (AMD EPYC).", "Together these used 15 vCPU-minutes."]}}